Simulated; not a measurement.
{"formula": "LaMg2Ag3", "space_group": "P4/mmm", "property": "plasma frequency and Fermi velocity", "method": {"name": "r²SCAN", "program": "The DFT code and BoltzTraP2 26.3.1", "known_error": "In our tests on 28 metals, its plasma frequencies missed the measured ones by 13% in the median and were mostly too high, most of all in the magnets Fe and FeSn, at 1.7 and 2.6 times the measured."}, "notes": ["BoltzTraP2 interpolated the bands from 1020 irreducible k-points. The sums over the Fermi surface are at 300 K, without spin–orbit coupling. The plasma frequency is Drude's, unscreened. All electrons are taken to have one mean free path λ, which isn't calculated. Correlations that make electrons heavier are left out."], "structure": {"cell": {"a": 3.366, "c": 11.01}, "sites": [["La", "1a", 0, 0, 0], ["Mg", "2g", 0, 0, 0.3509], ["Ag", "1d", 0.5, 0.5, 0.5], ["Ag", "2h", 0.5, 0.5, 0.2103]], "relaxed_in": "r²SCAN", "starting_structure": "a calculated one from the Alexandria database"}, "values": {"plasma_frequency_eV": 5.65, "rms_fermi_velocity_1e5_m_per_s": 7.12, "resistivity_times_mean_free_path_1e-16_ohm_m2": 12.0, "lowest_plasma_frequency_eV": 4.43, "highest_plasma_frequency_eV": 6.17, "resistivity_times_mean_free_path_along_best_axis_1e-16_ohm_m2": 10.3, "resistivity_times_mean_free_path_along_worst_axis_1e-16_ohm_m2": 17.8}, "ground_state": {"method": "r²SCAN", "program": "dft", "energy_above_hull_meV_per_atom": 63, "magnetic_order": "none"}, "notes_on_the_results": {"notes": ["The plasma frequency is 6.17 eV in the ab plane and 4.43 along c, with a root mean square of 5.65. On their own k-mesh, these sums have 0.50 states per eV and atom at the Fermi level.", "The resistivity times λ is 10.3 × 10⁻¹⁶ Ω m² in the ab plane and 17.8 along c, with a harmonic mean of 12.0."]}, "run_times": {"this_property": ["r²SCAN single point with band energies, 2 runs (6 atoms, 384 k-points): 9 s (bands at 72 k-points) and 10 s (bands at 164 k-points) on 4 vCPUs (AMD EPYC).", "r²SCAN single point with band energies, 5 runs (6 atoms, 384 k-points): from 9 s (bands at 320 k-points) to 15 s (bands at 1,020 k-points) on 16 vCPUs (AMD EPYC), summing to 52 s.", "BoltzTraP2, band interpolation and Boltzmann transport, 4 runs (6 atoms, 5 bands): from 12 s (72 irreducible k-points) to 17 s (1,020 irreducible k-points) on 4 vCPUs (AMD EPYC), summing to 58 s.", "Together these used 19 vCPU-minutes."]}}